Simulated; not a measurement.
{"formula": "FrHgPo", "space_group": "Immm", "property": "Bader charges", "method": {"name": "r²SCAN+rVV10, with Bader's analysis of the density", "program": "our DFT code", "known_error": "In our tests on over 100 crystals, our DFT code's and VASP's mean charges of an element differed by 0.01 e in the median, and by about 0.3 e at most, in perchlorates, where our DFT code's match a calculation with all the electrons."}, "notes": ["A Bader charge is not an oxidation state: in a salt it's usually smaller, and in an alloy it also counts how the atoms share the space.", "Our own script averages the atoms' charges, and gives any maximum of the density on a bond between two like atoms of a non-metal or metalloid to those atoms.", "The values leave out spin–orbit coupling.", "The remaining notes are on the crystal's structure and ground state.", "Nearly all the compounds of Fr and Po from which the hull is built are copies of like elements' compounds, so a missing competing phase is likelier than usual.", "Without spin–orbit coupling, the gap in r²SCAN+rVV10 of a compound of Pb, Bi or Po can be far wider than the real one, as it is in PbTe and Bi₂Te₃.", "With spin–orbit coupling a gap in r²SCAN+rVV10 is usually too narrow, so it needn't be nearer the real one than the gap without."], "structure": {"cell": {"a": 4.816, "b": 10.193, "c": 10.683}, "sites": [["Fr", "4g", 0, 0.2253, 0], ["Hg", "4i", 0, 0, 0.3714], ["Po", "4j", 0.5, 0, 0.2128]], "relaxed_in": "r²SCAN+rVV10", "starting_structure": "a guess, made by putting other elements into another crystal's structure, with its cell estimated from like compounds, by learned potentials and a fit to DFT's volumes"}, "values": {"mean_charges_e": {"Fr": 0.75, "Hg": -0.1, "Po": -0.65}, "mean_basin_volumes_Å3": {"Fr": 44.0, "Hg": 33.9, "Po": 53.1}}, "ground_state": {"method": "r²SCAN+rVV10", "program": "our DFT code", "energy_above_hull_meV_per_atom": 0, "magnetic_order": "none"}, "run_times": {"this_property": ["Our DFT code, r²SCAN+rVV10 single point with Bader charges (6 atoms, 160 k-points): 39 s on 4 vCPUs (Intel Xeon)."]}}